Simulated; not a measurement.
{"formula": "In2S3", "space_group": "R-3c", "property": "Bader charges", "method": {"name": "r²SCAN, with Bader's analysis of the density", "program": "our DFT code", "known_error": "In our tests on over 100 crystals, our DFT code's and VASP's mean charges of an element differed by 0.01 e in the median, and by about 0.3 e at most, in perchlorates, where our DFT code's match a calculation with all the electrons."}, "notes": ["A Bader charge is not an oxidation state: in a salt it's usually smaller, and in an alloy it also counts how the atoms share the space.", "Our own script averages the atoms' charges, and gives any maximum of the density on a bond between two like atoms of a non-metal or metalloid to those atoms.", "The remaining notes are on the crystal's structure and ground state.", "The measured crystal that matches it was made under high pressure, and may be only metastable at normal pressure.", "A real form can lie above another if it is made at high pressure or temperature. DFT can also misrank two forms, as r²SCAN puts rutile above anatase, and hcp Co above bcc."], "values": {"mean_charges_e": {"In": 1.46, "S": -0.97}, "mean_basin_volumes_Å3": {"In": 15.7, "S": 26.7}}, "structure": {"cell": {"a": 6.601, "c": 17.728}, "sites": [["In", "12c", 0, 0, 0.1455], ["S", "18e", 0.2995, 0, 0.25]], "relaxed_in": "r²SCAN", "starting_structure": "a measured one from the Crystallography Open Database"}, "ground_state": {"method": "r²SCAN", "program": "our DFT code", "energy_above_hull_meV_per_atom": 21, "magnetic_order": "none"}, "notes_on_the_results": {"notes": ["The remaining notes are on the crystal's structure and ground state.", "The crystal lies 21 meV per atom above another structure of this formula, a measured one (COD 4000813) in space group I4_1/amd.", "At its size, the gap in r²SCAN is typically 20 to 40% too narrow, by our tests, and can be under half the real one."]}, "run_times": {"this_property": ["Our DFT code, r²SCAN single point with Bader charges (10 atoms, 6×6×6 k-mesh): 17 s on 4 vCPUs (Intel Xeon)."]}}